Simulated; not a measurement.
{"formula": "Pd4Cu4Ag", "space_group": "P-1", "property": "plasma frequency and Fermi velocity", "method": {"name": "r²SCAN", "program": "The DFT code and BoltzTraP2 26.3.1", "known_error": "In our tests on 28 metals, its plasma frequencies missed the measured ones by 13% in the median and were mostly too high, most of all in the magnets Fe and FeSn, at 1.7 and 2.6 times the measured."}, "notes": ["BoltzTraP2 interpolated the bands from 6778 irreducible k-points. The sums over the Fermi surface are at 300 K, without spin–orbit coupling. The plasma frequency is Drude's, unscreened. All electrons are taken to have one mean free path λ, which isn't calculated. Correlations that make electrons heavier are left out."], "structure": {"cell": {"a": 4.608, "b": 4.639, "c": 6.122, "alpha": 74.31, "beta": 81.57, "gamma": 81.22}, "sites": [["Pd", "2i", 0.1081, 0.5695, 0.7686], ["Pd", "2i", 0.3432, 0.6862, 0.3271], ["Cu", "2i", 0.227, 0.1162, 0.5459], ["Cu", "2i", 0.4442, 0.2355, 0.1143], ["Ag", "1a", 0, 0, 0]], "relaxed_in": "r²SCAN", "starting_structure": "a calculated one from the Alexandria database"}, "values": {"plasma_frequency_eV": 5.47, "rms_fermi_velocity_1e5_m_per_s": 7.21, "resistivity_times_mean_free_path_1e-16_ohm_m2": 12.5, "lowest_plasma_frequency_eV": 4.98, "highest_plasma_frequency_eV": 5.96, "resistivity_times_mean_free_path_along_best_axis_1e-16_ohm_m2": 11.0, "resistivity_times_mean_free_path_along_worst_axis_1e-16_ohm_m2": 14.3}, "ground_state": {"method": "r²SCAN", "program": "dft", "energy_above_hull_meV_per_atom": 47, "magnetic_order": "none"}, "notes_on_the_results": {"notes": ["The plasma frequency is 5.96 eV at 15° from the normal to the ac plane, 5.43 at 14° from c and 4.98 at 15° from a, with a root mean square of 5.47. On their own k-mesh, these sums have 0.30 states per eV and atom at the Fermi level.", "The resistivity times λ is 11.0 × 10⁻¹⁶ Ω m² at 18° from [01−1], 12.6 at 3° from [1−1−1] and 14.3 at 19° from [110], with a harmonic mean of 12.5."]}, "run_times": {"this_property": ["r²SCAN single point with band energies, 16 runs (9 atoms, 405 k-points): from 19 s (bands at 302 k-points) to 26 s (bands at 847 k-points) on 16 vCPUs (AMD EPYC), summing to 5.9 min.", "BoltzTraP2, band interpolation and Boltzmann transport, 3 runs (9 atoms): from 13 s (5 bands, 302 irreducible k-points) to 35 s (7 bands, 2,404 irreducible k-points) on 4 vCPUs (AMD EPYC), summing to 63 s.", "BoltzTraP2, band interpolation and Boltzmann transport (9 atoms, 7 bands, 6,778 irreducible k-points): 2.0 min on 32 vCPUs (AMD EPYC).", "Together these used 2.7 vCPU-hours."]}}